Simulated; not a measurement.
{"step": "N(CH3)2* + HCOOH* → HN(CH3)2* + HCOO*", "face": "Mo(321)", "about": "Part of a network of reactions for the thermal atomic layer deposition of Mo on itself. The slab was cut from the crystal at rev-vdW-DF2's lattice (a = 3.149 Å), and is 8.2 Å thick, with its lowest 45% of atoms held. It has narrow (110) terraces, between close-packed steps. In rev-vdW-DF2's tests of this slab with Cl, CO and an adatom, a finer k-mesh than the energies' moved an energy of adsorption by up to 0.02 eV (0.9%), a wider cell (where the site was the same) by 0.010 eV (0.5%), and more held layers by 0.007 eV (0.4%), where the percentages are of those energies' mean size.", "method": "Plane-wave PAW DFT in our DFT code. rev-vdW-DF2 made the structures and vibrations, from starts that learned potentials proposed, and r²SCAN+rVV10, optB88-vdW and RPBE are single points on those structures. optB88-vdW is close kin to rev-vdW-DF2, so their agreement shows little, and RPBE has no dispersion, so it binds large fragments too weakly. A star marks what is adsorbed. Each fragment is alone in its cell on a clean face, where a film that grows is crowded and rough. Energies are electronic, with no zero-point energy unless they say so. The slab is Mo66, with its lowest 30 atoms held, in a cell of 1.11 nm² by 25 Å, with a dipole correction. Its k-mesh is 2×2 shifted for structures and 3×3 for energies, which are extrapolated from a Gaussian smearing of 0.2 eV. Each energy had a search for lower electronic states. rev-vdW-DF2's also tested for a magnet, and the other methods have spin only where it found one. Wavenumbers are with the slab held still, so by the reduced mass the stretch of a bond to one of its atoms is too low, by up to about half where that atom is much the lighter. Reactants and products are each at their lowest found, and apart, from runs that aren't among those timed here. Atoms count as bonded within 1.22 times the sum of their covalent radii plus 0.1 Å, and hollows of different stacking aren't told apart.", "search": "The learned potential PET-MAD began 18 scans and 40 guesses with the bonds half made, and refined the lowest, which it also tried at 24 other places. Another learned potential climbed from 32 copies of the lowest tops. DFT tried 2 of the lowest paths, and a lower one may exist. Moves between sites and conformers are taken to be faster than the step. One calculator jumped between all these structures, which is the likely cause of any warning on its trajectory's energy.", "known_errors": ["Against 15 barriers of small molecules on Ru, Rh, Ir and NiAl, derived from measurements (three are those of functionals that match molecular beams, one of them RPBE), the mean absolute error was 0.41 eV (46% of the mean size) in rev-vdW-DF2, 0.50 (55%) in r²SCAN+rVV10, 0.35 (39%) in optB88-vdW and 0.16 (18%) in RPBE. On average rev-vdW-DF2 put the 7 from the gas 0.56 eV (77%) too low, the 5 splittings on the surface 0.29 eV (31%) too low and the 3 recombinations 0.28 eV (22%) too high. In rev-vdW-DF2, 29 differences between them of over 0.2 eV (0.87 on average) were 58% off, and 86% had the right sign. So rev-vdW-DF2 missed our pass mark (0.2 eV and 25%, with differences under 50% off and 85% right in sign). RPBE met it. Trends between faces are barely tested. No measured case had a halogen, a precursor or a large ligand, or was on Mo or a silicide.", "A random 162 steps were searched again on PET-MAD alone, about three times as hard and from another seed. In rev-vdW-DF2 its top was over 0.1 eV lower (about 14% of a typical barrier) in 24, and that much higher in 11. Only 10 of the lower ones were converged saddles that lead to the products, and those were at most 0.5 eV lower.", "As a test of the program alone, VASP made r²SCAN+rVV10 single points on the same structures for 1099 steps of smaller fragments without spin. Its barriers differed from our DFT code's by a mean 0.004 eV (0.6% of their mean size), and by at most 0.03."], "outcome": "The top is a saddle that was converged on DFT's forces, with a negative curvature along its mode. DFT relaxations from its two sides gave the structures before and after it. Those could stop at 0.05 eV/Å, so either may be a shelf and no true minimum.", "top_above_the_reactants_eV": {"rev-vdW-DF2": 1.0, "r²SCAN+rVV10": 0.99, "optB88-vdW": 1.05, "RPBE": 1.69, "range": "0.70 eV, 59% of their mean size (0.06 eV without RPBE)"}, "reaction_energy_eV": {"rev-vdW-DF2": -0.2, "r²SCAN+rVV10": -0.15, "optB88-vdW": -0.28, "RPBE": -0.39, "range": "0.24 eV, 94% of their mean size (0.13 eV without RPBE)", "signs": "agree"}, "rates": {"about": "By transition-state theory, at kT/h over the highest in free energy of the top and the two sides, with no tunnelling, diffusion or count of equivalent paths. Where two fragments meet, a constant is per site, and is to be multiplied by both coverages. The adsorbate's atoms vibrate harmonically on a rigid slab, with imaginary modes and those under 50 cm⁻¹ raised to that, which understates the entropy of what is loosely bound.", "°C": [200, 300, 400], "forward": {"rev-vdW-DF2_zero_point_change_to_the_top_eV": -0.15, "rev-vdW-DF2_prefactor_over_the_top_at_300_°C_per_s": "9.9e+11", "log10_rate_constant_per_s": {"rev-vdW-DF2": [2.9, 4.5, 5.6], "r²SCAN+rVV10": [2.9, 4.5, 5.7], "optB88-vdW": [2.4, 4.1, 5.3], "RPBE": [-4.4, -1.5, 0.5], "range": [7.3, 6.0, 5.2], "range_without_RPBE": [0.5, 0.4, 0.4]}}, "backward": {"rev-vdW-DF2_zero_point_change_to_the_top_eV": -0.23, "rev-vdW-DF2_prefactor_over_the_top_at_300_°C_per_s": "1.4e+11", "log10_rate_constant_per_s": {"rev-vdW-DF2": [0.8, 2.6, 3.9], "r²SCAN+rVV10": [1.3, 3.1, 4.3], "optB88-vdW": [-0.6, 1.5, 2.9], "RPBE": [-8.5, -5.1, -2.7], "range": [9.8, 8.2, 7.0], "range_without_RPBE": [1.9, 1.6, 1.4]}}}, "in_rev-vdW-DF2": {"apart": {"N(CH3)2*": "N to 2 Mo", "HCOOH*": "O to 1 Mo (×2); C to 2 Mo", "HN(CH3)2*": "N to 1 Mo", "HCOO*": "O to 1 Mo (×2)"}, "along_the_path": {"before": {"eV_against_the_top_on_the_structures_mesh": -0.63, "parting_O13–H14_Å": 0.98, "forming_N5–H14_Å": 3.13, "bonded": "N to 2 Mo; O to 3 Mo; C to 2 Mo; O to 1 Mo"}, "top": {"eV_against_the_top_on_the_structures_mesh": 0.0, "parting_O13–H14_Å": 1.18, "forming_N5–H14_Å": 1.45, "bonded": "N to 2 Mo; O to 3 Mo; C to 3 Mo; O to 1 Mo"}, "after": {"eV_against_the_top_on_the_structures_mesh": -0.9, "parting_O13–H14_Å": 2.47, "forming_N5–H14_Å": 1.03, "bonded": "N to 1 Mo; O to 3 Mo; C to 3 Mo; O to 1 Mo"}}, "at_the_top": {"bonds_to_the_slab_Å": {"N5–Mo(s)": [2.34, 2.35], "O10–Mo(s)": [2.13, 2.2, 2.27], "C11–Mo(s)": [2.49, 2.52, 2.53], "O13–Mo(s)": [2.19]}, "own_bonds_Å": {"C1–N5": 1.49, "N5–C6": 1.48, "O10–C11": 1.44, "C11–O13": 1.4, "O13–H14": 1.18}, "bader_charge_e": -1.55, "bader_charges_e": {"C1": 0.28, "N5": -1.12, "C6": 0.29, "O10": -1.12, "C11": 0.59, "O13": -1.1}, "work_function_eV": {"clean": 4.45, "with_it": 3.79}, "d_band_centre_of_the_bonded_atoms_when_clean_eV": -0.18, "largest_move_of_a_slab_atom_Å": 0.19, "wavenumbers_cm-1": "979i 87 105 146 170 196 201 222 230 269 286 310 322 363 440 591 678 725 859 973 1009 1057 1077 1087 1099 1182 1195 1240 1376 1391 1407 1413 1431 1452 1535 2822 2850 2873 2909 2941 2957 2961", "structure_Å": "C1 0.00 0.00 2.34; H2 0.75 0.26 1.58; H3 0.27 -0.98 2.76; H4 0.03 0.75 3.15; N5 -1.35 -0.04 1.72; C6 -2.35 -0.27 2.79; H7 -2.33 0.55 3.53; H8 -3.38 -0.32 2.38; H9 -2.17 -1.23 3.30; O10 -3.28 2.19 0.73; C11 -2.24 3.18 0.85; H12 -2.56 3.94 1.59; O13 -1.07 2.53 1.26; H14 -1.28 1.38 1.41; Mo(s) -2.97 0.13 0.02; Mo(s) -1.11 -1.68 0.08; Mo(s) -3.09 2.78 -1.46; Mo(s) -5.28 2.04 0.02; Mo(s) -0.16 3.26 -0.60; Mo(s) -2.12 5.16 -0.70"}}, "run_times": ["a search for a fragment's poses with the learned potential PET-MAD (75 atoms): 341 s on 16 vCPUs (AMD EPYC).", "a search for a step's saddles with the learned potential PET-MAD (80 atoms): 2,876 s on 16 vCPUs (Intel Xeon).", "rev-vdW-DF2 search for a saddle and its ends in our DFT code, with the learned potential PET-MAD choosing the steps (80 atoms): 914 s on 16 vCPUs (Intel Xeon).", "rev-vdW-DF2 relaxation of a slab in our DFT code (66 atoms): 29 s on 16 vCPUs (AMD EPYC).", "rev-vdW-DF2 single point on a slab in our DFT code, with a search for lower electronic states, 3 runs (66 to 80 atoms): 16 to 1,133 s each on 16 vCPUs (AMD EPYC, Intel Xeon).", "r²SCAN+rVV10 single point on a slab in our DFT code, with a search for lower electronic states, 2 runs (66 to 80 atoms): 117 to 258 s each on 16 vCPUs (AMD EPYC, Intel Xeon).", "optB88-vdW single point on a slab in our DFT code, with a search for lower electronic states, 2 runs (66 to 80 atoms): 36 to 242 s each on 16 vCPUs (AMD EPYC, Intel Xeon).", "RPBE single point on a slab in our DFT code, with a search for lower electronic states, 2 runs (66 to 80 atoms): 34 to 59 s each on 16 vCPUs (AMD EPYC).", "searches for saddles and their ends with a learned potential, and not DFT (80 atoms): 78 s on one shared H100.", "rev-vdW-DF2 force constants of an adsorbate by finite differences in our DFT code, 3 runs (80 atoms): 498 to 1,076 s each on 16 vCPUs (AMD EPYC, Intel Xeon)."]}